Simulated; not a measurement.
{"formula": "MgGa14Sn", "space_group": "Amm2", "property": "Bader charges", "method": {"name": "r²SCAN, with Bader's analysis of the density", "program": "our DFT code", "known_error": "In our tests on over 100 crystals, our DFT code's and VASP's mean charges of an element differed by 0.01 e in the median, and by about 0.3 e at most, in perchlorates, where our DFT code's match a calculation with all the electrons."}, "notes": ["Sites are numbered by element in the order of the structure's list, and are given only where an element's atoms differ by 0.05 e or more.", "A Bader charge is not an oxidation state: in a salt it's usually smaller, and in an alloy it also counts how the atoms share the space.", "Our own script averages the atoms' charges, and gives any maximum of the density on a bond between two like atoms of a non-metal or metalloid to those atoms.", "Electrons between the atoms, as in an electride, count as an atom's unless the density has a maximum there.", "The values leave out spin–orbit coupling.", "The remaining notes are on the crystal's structure and ground state.", "r²SCAN puts grey tin, the reference for Sn, about 0.1 eV per atom too far below white tin, the metal (against the real difference in Mehl et al., arXiv:2010.07168). So a metal's formation energy can be about 0.1 eV too high for each Sn atom, as our fit to measured intermetallics also finds, with a wide scatter. That changes its energy above the hull only where elemental Sn is a competing phase."], "caution": "The crystal's structure or ground state is in some doubt; see the notes after the results.", "structure": {"cell": {"a": 7.796, "b": 8.183, "c": 9.671}, "sites": [["Mg", "2a", 0, 0, 0], ["Ga", "2b", 0.5, 0, -0.049], ["Ga", "2b", 0.5, 0, 0.5819], ["Ga", "4c", 0.3089, 0, 0.1869], ["Ga", "4c", 0.2488, 0, 0.7657], ["Ga", "4d", 0, 0.2191, 0.729], ["Ga", "4e", 0.5, 0.1955, 0.3498], ["Ga", "8f", 0.2418, 0.2777, 0.0295], ["Sn", "2a", 0, 0, 0.3881]], "relaxed_in": "r²SCAN", "starting_structure": "a calculated one from the Alexandria database"}, "values": {"mean_charges_e": {"Mg": 1.52, "Ga": -0.1, "Sn": -0.13}, "charges_of_unlike_sites_e": {"Ga1": -0.04, "Ga2": -0.06, "Ga3": -0.09, "Ga4": -0.17, "Ga5": -0.11, "Ga6": -0.02, "Ga7": -0.13}, "mean_basin_volumes_Å3": {"Mg": 7.3, "Ga": 19.7, "Sn": 25.8}}, "ground_state": {"method": "r²SCAN", "program": "our DFT code", "energy_above_hull_meV_per_atom": 131, "magnetic_order": "none"}, "notes_on_the_results": {"notes": ["The remaining notes are on the crystal's structure and ground state.", "The crystal's relaxation moved far from the starting structure.", "Started from a learned potential's guess instead, DFT relaxes the crystal into another form, with space group Amm2 and 19.26 Å³ per atom, which is 6 meV per atom lower, and which the energy above the hull doesn't count."]}, "run_times": {"this_property": ["Our DFT code, r²SCAN single point with Bader charges (16 atoms, 300 k-points): 17 s on 16 vCPUs (AMD EPYC)."]}}